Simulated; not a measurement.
{"formula": "TbTaO4", "space_group": "P2/c", "property": "refractive index and optical absorption", "method": {"name": "r²SCAN by independent particles, moved to HSE06's gap, without excitons, local fields, phonons or spin–orbit coupling", "program": "our DFT code"}, "notes": ["The 4f electrons of Tb are held in the core, so every transition from or to them is missing, and the real crystal can absorb light below these onsets.", "The onsets share the error of HSE06's gap. In our tests on 35 oxides of early transition metals to which it gave over 4 eV, HSE06's gap was always wider than the measured one, mostly an edge of absorption, by 1.0 eV on average.", "Coordinates of k are in the reciprocal axes of the conventional cell.", "The remaining notes are on the crystal's structure and ground state.", "Tb is calculated as trivalent, with its 4f electrons held in the core, so their moment and levels are left out. Its PAW file is pslibrary's, regenerated with an added f projector that was set by agreement with VASP.", "The gap in r²SCAN is usually too narrow, but the 4f levels that are left out, above all Pr's and Tb's, can really lie inside a wide gap, and make the real one narrower still.", "The ground state's values with spin–orbit coupling are our DFT code's without it, plus the changes that VASP finds in r²SCAN, since our DFT code can't add it with our PAW files that hold 4f electrons in the core."], "caution": "Some of these results are doubtful; see the notes after them.", "values": {"refractive_index_at_long_wavelengths": 2.04, "electronic_permittivity": 4.16, "refractive_index_at_589_nm": 2.07, "refractive_index_at_589_nm_by_polarisation": {"at 15° from c": 2.02, "along b": 2.05, "at 22° from a": 2.15}, "birefringence_at_long_wavelengths": 0.114, "birefringence_at_589_nm": 0.124, "abbe_number": 44, "onset_of_direct_absorption_at_1_per_μm_eV": 6.11, "onset_above_band_gap_eV": 0.44, "onset_of_direct_absorption_at_10_per_μm_eV": 6.34, "direct_absorption_at_589_nm_per_μm": 0, "efficiency_of_an_ideal_solar_cell_0.5_μm_thick_by_direct_absorption_percent": 0.0}, "structure": {"cell": {"a": 5.13, "b": 5.462, "c": 5.323, "beta": 96.57}, "sites": [["Tb", "2e", 0, 0.2352, 0.25], ["Ta", "2f", 0.5, 0.6945, 0.25], ["O", "4g", 0.252, 0.0838, 0.6008], ["O", "4g", 0.2684, 0.4381, 0.9902]], "relaxed_in": "r²SCAN", "starting_structure": "a calculated one from the Materials Project"}, "ground_state": {"method": "r²SCAN", "program": "our DFT code", "energy_above_hull_meV_per_atom": 0, "magnetic_order_without_4f_moments": "none"}, "notes_on_the_results": {"notes": ["Every transition is moved up by 1.14 eV, which makes the least direct gap 6.11 eV, as in HSE06. The band gap in HSE06 is 5.68 eV, and without phonons nothing is absorbed between the two.", "The transition across r²SCAN's least direct gap, at a point near k = (0.34, 0.31, 0.32), is weak: its Kane energy 2|p|²/m is 0.11 eV, as a mean over polarisations. The first transition at that point whose mean Kane energy is 1 eV or more lies 0.93 eV higher.", "Some polarisation reaches 1 per μm at 6.11 eV, and at 6.27 eV all of them do, a spread of 0.17 eV. The first polarisation lies along b and the last at 37° from c, 90° apart.", "Up to 13 eV, the mean ε₂, smoothed, has peaks of 5.7 at 7.1 eV and 5.9 at 11.1 eV.", "Spin–orbit coupling, which is left out, narrows the least direct gap by an estimated 0.05 eV, and may move the onsets by as much."], "on_the_method": {"known_error": "We have no test with 4f electrons held in the core, and in our tests on 54 other crystals with direct gaps over 1.2 eV, it missed the refractive index measured below the gap by 3% on average."}}, "run_times": {"this_property": ["Our DFT code, HSE06 single point with band energies (12 atoms, 40 k-points, bands at 8 k-points): 67 s on 16 vCPUs (AMD EPYC).", "Our DFT code, r²SCAN single point with independent-particle optics, 2 runs (12 atoms, 120 k-points): 14 s (1 k-point for the optics, 42 empty bands) and 2.7 min (54 empty bands) on 4 vCPUs (AMD EPYC).", "Together these used 30 vCPU-minutes."]}}